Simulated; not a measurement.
{"series": "Core levels of the products of the adsorption of Ta(NMe2)5 on β-Si₃N₄(0001)", "what_changes": "how the surface is ended", "about": "These values are gathered from the members' own records, and the series may have further members that aren't given here. A pair of members is compared in the methods that have both. The methods disagree on it if two put it in opposite orders, each by more than any stated margin, and it's otherwise too close to tell if one is within that margin. Signs are counted likewise. A percentage is null where the mean size is within the margin. Agreement between methods doesn't show that they're right.", "quantities": [{"quantity": "Ta 4f7/2 binding energy from the clean face's vacuum level, in eV", "methods_and_checks": ["Plane-wave PAW DFT in VASP 6.6.1, as the difference of total energies with and without a core hole, corrected on a surface for the hole's periodic images. Each functional takes the same structure, which r²SCAN+rVV10 in our DFT code relaxed, mostly from a learned potential's proposal. Each element's binding energies are tied to one measured line, so the functionals' agreement on their size shows little, and it's their changes between members that test them. The runs have a frozen core, and on our test molecules r²SCAN's 2p shifts of Al, Si, P and S were on average 6 to 7% larger than all-electron PySCF's, by up to 0.6 eV, and some metals' were off by as large a share or more. A small shift whose initial- and final-state parts nearly cancel can be off by a larger one. A member with unlike atoms of an element gives the sort that its note names. Unless the quantity names an element, that atom can be of another element from one member to the next, as the one that binds comes first. Outside metals each face has its own zero, its vacuum level, so a change of binding energy between faces includes that of their potentials, and spectra wouldn't show it as it stands. Members can differ in their site and coverage, and their own records have the known errors."], "members": [{"member": "bare β-Si₃N₄(0001)", "note": "4f7/2 of Ta in C10H29N5Ta, bonded to 5 N, and to N of the surface; its sort is unchecked against measurements", "r²SCAN": 31.34, "HSE06": 31.39, "PBEsol": 30.85}, {"member": "β-Si₃N₄(0001) with 6.0 OH and 6.0 NH per nm²", "note": "4f7/2 of Ta in C10H31N5Ta (which has no bond to the surface), bonded to 5 N; its sort is unchecked against measurements", "r²SCAN": 30.96, "HSE06": 30.95, "PBEsol": 30.44}], "agreement": {"margin": 0.1, "all methods": {"on_each_member's_sign": {"agree": 2, "disagree": 0}, "on_each_pair's_order": {"agree": 1, "disagree": 0}}, "HSE06 against r²SCAN": {"on_each_member's_sign": {"agree": 2, "disagree": 0}, "on_each_pair's_order": {"agree": 1, "disagree": 0}, "mean_difference": 0.02, "mean_absolute_difference_as_percent_of_the_mean_size": 0.1, "mean_absolute_difference_in_changes_between_members_as_percent_of_their_mean_size": 15.8}, "PBEsol against r²SCAN": {"on_each_member's_sign": {"agree": 2, "disagree": 0}, "on_each_pair's_order": {"agree": 1, "disagree": 0}, "mean_difference": -0.505, "mean_absolute_difference_as_percent_of_the_mean_size": 1.6, "mean_absolute_difference_in_changes_between_members_as_percent_of_their_mean_size": 7.9}}}, {"quantity": "shift from free Ta(NMe2)5's Ta bonded to 5 N, in eV", "methods_and_checks": ["Plane-wave PAW DFT in VASP 6.6.1, as the difference of total energies with and without a core hole, corrected on a surface for the hole's periodic images. Each functional takes the same structure, which r²SCAN+rVV10 in our DFT code relaxed, mostly from a learned potential's proposal. Each element's binding energies are tied to one measured line, so the functionals' agreement on their size shows little, and it's their changes between members that test them. The runs have a frozen core, and on our test molecules r²SCAN's 2p shifts of Al, Si, P and S were on average 6 to 7% larger than all-electron PySCF's, by up to 0.6 eV, and some metals' were off by as large a share or more. A small shift whose initial- and final-state parts nearly cancel can be off by a larger one. A member with unlike atoms of an element gives the sort that its note names. Unless the quantity names an element, that atom can be of another element from one member to the next, as the one that binds comes first. Outside metals each face has its own zero, its vacuum level, so a change of binding energy between faces includes that of their potentials, and spectra wouldn't show it as it stands. Members can differ in their site and coverage, and their own records have the known errors."], "members": [{"member": "bare β-Si₃N₄(0001)", "note": "4f7/2 of Ta in C10H29N5Ta, bonded to 5 N, and to N of the surface; counted from free Ta(NMe2)5's Ta bonded to 5 N; its sort is unchecked against measurements", "r²SCAN": 1.97, "HSE06": 2.05, "PBEsol": 1.95}, {"member": "β-Si₃N₄(0001) with 6.0 OH and 6.0 NH per nm²", "note": "4f7/2 of Ta in C10H31N5Ta (which has no bond to the surface), bonded to 5 N; counted from free Ta(NMe2)5's Ta bonded to 5 N; its sort is unchecked against measurements", "r²SCAN": 1.59, "HSE06": 1.61, "PBEsol": 1.54}], "agreement": {"margin": 0.1, "all methods": {"on_each_member's_sign": {"agree": 2, "disagree": 0}, "on_each_pair's_order": {"agree": 1, "disagree": 0}}, "HSE06 against r²SCAN": {"on_each_member's_sign": {"agree": 2, "disagree": 0}, "on_each_pair's_order": {"agree": 1, "disagree": 0}, "mean_difference": 0.05, "mean_absolute_difference_as_percent_of_the_mean_size": 2.8, "mean_absolute_difference_in_changes_between_members_as_percent_of_their_mean_size": 15.8}, "PBEsol against r²SCAN": {"on_each_member's_sign": {"agree": 2, "disagree": 0}, "on_each_pair's_order": {"agree": 1, "disagree": 0}, "mean_difference": -0.035, "mean_absolute_difference_as_percent_of_the_mean_size": 2.0, "mean_absolute_difference_in_changes_between_members_as_percent_of_their_mean_size": 7.9}}}, {"quantity": "N 1s binding energy from the clean face's vacuum level, in eV", "methods_and_checks": ["Plane-wave PAW DFT in VASP 6.6.1, as the difference of total energies with and without a core hole, corrected on a surface for the hole's periodic images. Each functional takes the same structure, which r²SCAN+rVV10 in our DFT code relaxed, mostly from a learned potential's proposal. Each element's binding energies are tied to one measured line, so the functionals' agreement on their size shows little, and it's their changes between members that test them. The runs have a frozen core, and on our test molecules r²SCAN's 2p shifts of Al, Si, P and S were on average 6 to 7% larger than all-electron PySCF's, by up to 0.6 eV, and some metals' were off by as large a share or more. A small shift whose initial- and final-state parts nearly cancel can be off by a larger one. A member with unlike atoms of an element gives the sort that its note names. Unless the quantity names an element, that atom can be of another element from one member to the next, as the one that binds comes first. Outside metals each face has its own zero, its vacuum level, so a change of binding energy between faces includes that of their potentials, and spectra wouldn't show it as it stands. Members can differ in their site and coverage, and their own records have the known errors."], "members": [{"member": "bare β-Si₃N₄(0001)", "note": "1s of N in C10H29N5Ta, bonded to 2 C and Ta, and to Si of the surface; the mean of 1 at 404.87 and 1 at 405.13 in r²SCAN; its sort is unchecked against measurements", "r²SCAN": 405.0, "HSE06": 405.09, "PBEsol": 405.13}, {"member": "β-Si₃N₄(0001) with 6.0 OH and 6.0 NH per nm²", "note": "1s of N in C10H31N5Ta (which has no bond to the surface), bonded to H, 2 C and Ta; its sort is unchecked against measurements", "r²SCAN": 405.15, "HSE06": 405.26, "PBEsol": 405.19}], "agreement": {"margin": 0.1, "all methods": {"on_each_member's_sign": {"agree": 2, "disagree": 0}, "on_each_pair's_order": {"agree": 0, "disagree": 0, "too_close_to_tell": 1}}, "HSE06 against r²SCAN": {"on_each_member's_sign": {"agree": 2, "disagree": 0}, "on_each_pair's_order": {"agree": 1, "disagree": 0}, "mean_difference": 0.1, "mean_absolute_difference_as_percent_of_the_mean_size": 0.0, "mean_absolute_difference_in_changes_between_members_as_percent_of_their_mean_size": 13.3}, "PBEsol against r²SCAN": {"on_each_member's_sign": {"agree": 2, "disagree": 0}, "on_each_pair's_order": {"agree": 0, "disagree": 0, "too_close_to_tell": 1}, "mean_difference": 0.085, "mean_absolute_difference_as_percent_of_the_mean_size": 0.0, "mean_absolute_difference_in_changes_between_members_as_percent_of_their_mean_size": 60.0}}}, {"quantity": "shift from free Ta(NMe2)5's N bonded to 2 C and Ta, in eV", "methods_and_checks": ["Plane-wave PAW DFT in VASP 6.6.1, as the difference of total energies with and without a core hole, corrected on a surface for the hole's periodic images. Each functional takes the same structure, which r²SCAN+rVV10 in our DFT code relaxed, mostly from a learned potential's proposal. Each element's binding energies are tied to one measured line, so the functionals' agreement on their size shows little, and it's their changes between members that test them. The runs have a frozen core, and on our test molecules r²SCAN's 2p shifts of Al, Si, P and S were on average 6 to 7% larger than all-electron PySCF's, by up to 0.6 eV, and some metals' were off by as large a share or more. A small shift whose initial- and final-state parts nearly cancel can be off by a larger one. A member with unlike atoms of an element gives the sort that its note names. Unless the quantity names an element, that atom can be of another element from one member to the next, as the one that binds comes first. Outside metals each face has its own zero, its vacuum level, so a change of binding energy between faces includes that of their potentials, and spectra wouldn't show it as it stands. Members can differ in their site and coverage, and their own records have the known errors."], "members": [{"member": "bare β-Si₃N₄(0001)", "note": "1s of N in C10H29N5Ta, bonded to 2 C and Ta, and to Si of the surface; the mean of 1 at 1.99 and 1 at 2.24 in r²SCAN; counted from free Ta(NMe2)5's N bonded to 2 C and Ta (the mean of 5 such atoms, at 402.88 eV in r²SCAN, which lie from 402.74 to 403.32); its sort is unchecked against measurements", "r²SCAN": 2.12, "HSE06": 2.15, "PBEsol": 2.08}, {"member": "β-Si₃N₄(0001) with 6.0 OH and 6.0 NH per nm²", "note": "1s of N in C10H31N5Ta (which has no bond to the surface), bonded to H, 2 C and Ta; counted from free Ta(NMe2)5's N bonded to 2 C and Ta (the mean of 5 such atoms, at 402.88 eV in r²SCAN, which lie from 402.74 to 403.32); its sort is unchecked against measurements", "r²SCAN": 2.27, "HSE06": 2.32, "PBEsol": 2.13}], "agreement": {"margin": 0.1, "all methods": {"on_each_member's_sign": {"agree": 2, "disagree": 0}, "on_each_pair's_order": {"agree": 0, "disagree": 0, "too_close_to_tell": 1}}, "HSE06 against r²SCAN": {"on_each_member's_sign": {"agree": 2, "disagree": 0}, "on_each_pair's_order": {"agree": 1, "disagree": 0}, "mean_difference": 0.04, "mean_absolute_difference_as_percent_of_the_mean_size": 1.8, "mean_absolute_difference_in_changes_between_members_as_percent_of_their_mean_size": 13.3}, "PBEsol against r²SCAN": {"on_each_member's_sign": {"agree": 2, "disagree": 0}, "on_each_pair's_order": {"agree": 0, "disagree": 0, "too_close_to_tell": 1}, "mean_difference": -0.09, "mean_absolute_difference_as_percent_of_the_mean_size": 4.1, "mean_absolute_difference_in_changes_between_members_as_percent_of_their_mean_size": 66.7}}}, {"quantity": "C 1s binding energy from the clean face's vacuum level, in eV", "methods_and_checks": ["Plane-wave PAW DFT in VASP 6.6.1, as the difference of total energies with and without a core hole, corrected on a surface for the hole's periodic images. Each functional takes the same structure, which r²SCAN+rVV10 in our DFT code relaxed, mostly from a learned potential's proposal. Each element's binding energies are tied to one measured line, so the functionals' agreement on their size shows little, and it's their changes between members that test them. The runs have a frozen core, and on our test molecules r²SCAN's 2p shifts of Al, Si, P and S were on average 6 to 7% larger than all-electron PySCF's, by up to 0.6 eV, and some metals' were off by as large a share or more. A small shift whose initial- and final-state parts nearly cancel can be off by a larger one. A member with unlike atoms of an element gives the sort that its note names. Unless the quantity names an element, that atom can be of another element from one member to the next, as the one that binds comes first. Outside metals each face has its own zero, its vacuum level, so a change of binding energy between faces includes that of their potentials, and spectra wouldn't show it as it stands. Members can differ in their site and coverage, and their own records have the known errors."], "members": [{"member": "bare β-Si₃N₄(0001)", "note": "1s of C in C10H29N5Ta, bonded to 2 H and N, and to Si of the surface; its sort is unchecked against measurements", "r²SCAN": 290.25, "HSE06": 290.29, "PBEsol": 290.34}, {"member": "β-Si₃N₄(0001) with 6.0 OH and 6.0 NH per nm²", "note": "1s of C in C10H31N5Ta (which has no bond to the surface), bonded to 3 H and N; its sort is unchecked against measurements", "r²SCAN": 291.88, "HSE06": 291.92, "PBEsol": 291.81}], "agreement": {"margin": 0.1, "all methods": {"on_each_member's_sign": {"agree": 2, "disagree": 0}, "on_each_pair's_order": {"agree": 1, "disagree": 0}}, "HSE06 against r²SCAN": {"on_each_member's_sign": {"agree": 2, "disagree": 0}, "on_each_pair's_order": {"agree": 1, "disagree": 0}, "mean_difference": 0.04, "mean_absolute_difference_as_percent_of_the_mean_size": 0.0, "mean_absolute_difference_in_changes_between_members_as_percent_of_their_mean_size": 0.0}, "PBEsol against r²SCAN": {"on_each_member's_sign": {"agree": 2, "disagree": 0}, "on_each_pair's_order": {"agree": 1, "disagree": 0}, "mean_difference": 0.01, "mean_absolute_difference_as_percent_of_the_mean_size": 0.0, "mean_absolute_difference_in_changes_between_members_as_percent_of_their_mean_size": 9.8}}}, {"quantity": "shift from free Ta(NMe2)5's C bonded to 3 H and N, in eV", "methods_and_checks": ["Plane-wave PAW DFT in VASP 6.6.1, as the difference of total energies with and without a core hole, corrected on a surface for the hole's periodic images. Each functional takes the same structure, which r²SCAN+rVV10 in our DFT code relaxed, mostly from a learned potential's proposal. Each element's binding energies are tied to one measured line, so the functionals' agreement on their size shows little, and it's their changes between members that test them. The runs have a frozen core, and on our test molecules r²SCAN's 2p shifts of Al, Si, P and S were on average 6 to 7% larger than all-electron PySCF's, by up to 0.6 eV, and some metals' were off by as large a share or more. A small shift whose initial- and final-state parts nearly cancel can be off by a larger one. A member with unlike atoms of an element gives the sort that its note names. Unless the quantity names an element, that atom can be of another element from one member to the next, as the one that binds comes first. Outside metals each face has its own zero, its vacuum level, so a change of binding energy between faces includes that of their potentials, and spectra wouldn't show it as it stands. Members can differ in their site and coverage, and their own records have the known errors."], "members": [{"member": "bare β-Si₃N₄(0001)", "note": "1s of C in C10H29N5Ta, bonded to 2 H and N, and to Si of the surface; counted from free Ta(NMe2)5's C bonded to 3 H and N; its sort is unchecked against measurements", "r²SCAN": -0.42, "HSE06": -0.39, "PBEsol": -0.3}, {"member": "β-Si₃N₄(0001) with 6.0 OH and 6.0 NH per nm²", "note": "1s of C in C10H31N5Ta (which has no bond to the surface), bonded to 3 H and N; counted from free Ta(NMe2)5's C bonded to 3 H and N; its sort is unchecked against measurements", "r²SCAN": 1.21, "HSE06": 1.23, "PBEsol": 1.17}], "agreement": {"margin": 0.1, "all methods": {"on_each_member's_sign": {"agree": 2, "disagree": 0}, "on_each_pair's_order": {"agree": 1, "disagree": 0}}, "HSE06 against r²SCAN": {"on_each_member's_sign": {"agree": 2, "disagree": 0}, "on_each_pair's_order": {"agree": 1, "disagree": 0}, "mean_difference": 0.025, "mean_absolute_difference_as_percent_of_the_mean_size": 3.1, "mean_absolute_difference_in_changes_between_members_as_percent_of_their_mean_size": 0.6}, "PBEsol against r²SCAN": {"on_each_member's_sign": {"agree": 2, "disagree": 0}, "on_each_pair's_order": {"agree": 1, "disagree": 0}, "mean_difference": 0.04, "mean_absolute_difference_as_percent_of_the_mean_size": 9.8, "mean_absolute_difference_in_changes_between_members_as_percent_of_their_mean_size": 9.8}}}]}